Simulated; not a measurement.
{"formula": "La2ZnSb", "space_group": "Amm2", "property": "relaxed structure and formation energy", "method": {"name": "r²SCAN+rVV10", "program": "dft", "known_error": "On compounds with a large volume per atom in our tests, it missed measured formation enthalpies by 0.06 eV per atom and volumes by 1.7% on average. Its competing phases and elements may have used any of our builds. Put on one zero, their energies agreed within 0.13 meV per atom in nine of ten, but about one magnetic run in fifty ended in another state."}, "notes": ["A learned potential took the relaxation's first steps, and DFT finished it. No distortion of lower symmetry was looked for, except any that an order of spins or orbitals brings, so the crystal may be unstable against one.", "The values with spin–orbit coupling rest on a further run, with no atom moved and the spins started along c. All the others leave it out.", "The hull is built from a list of measured and predicted phases of these elements, in the same method. Most of those were relaxed by a learned potential and then loosely by DFT, which in a few left the potential's cell as it was.", "The states at the Fermi level are averaged over about 0.1 eV.", "A label such as La1 counts that element's sites, in the structure's order.", "The formation energy is relative to double hcp La, hcp Zn and rhombohedral Sb.", "Our list of phases has no other structure of this formula, so none was compared.", "r²SCAN+rVV10 can give a metal moments that are too large, or that the real one lacks, and can choose the wrong order."], "structure": {"cell": {"a": 4.35, "b": 4.566, "c": 11.868}, "sites": [["La", "2a", 0, 0, 0], ["La", "2b", 0.5, 0, 0.2908], ["Zn", "2a", 0, 0, 0.7306], ["Sb", "2b", 0.5, 0, 0.5771]], "relaxed_in": "r²SCAN+rVV10", "before_relaxation": {"source": "a calculated one from the Alexandria database", "space_group": "Amm2", "cell": {"a": 4.406, "b": 4.58, "c": 11.875}, "sites": [["La", "2a", 0, 0, 0], ["La", "2b", 0.5, 0, 0.2857], ["Zn", "2a", 0, 0, 0.7285], ["Sb", "2b", 0.5, 0, 0.5701]]}}, "values": {"formation_energy_eV_per_atom": -0.858, "energy_above_hull_meV_per_atom": 80, "cohesive_energy_eV_per_atom": 4.09, "band_gap_eV": 0.0, "states_at_fermi_level_per_eV_per_atom": 0.75, "unenhanced_sommerfeld_coefficient_mJ_per_K2_per_mol_of_atoms": 1.76, "density_g_per_cm3": 6.55, "volume_Å3_per_atom": 29.46, "magnetic_order": "antiferromagnetic", "kind_of_order_is_decided_in_this_method": true, "net_moment_μB_per_formula_unit": 0.0, "formation_energy_with_spin_orbit_eV_per_atom": -0.86, "band_gap_with_spin_orbit_eV": 0.0, "states_at_fermi_level_with_spin_orbit_per_eV_per_atom": 0.74, "dimensions_of_bonding": 3, "is_polar": true, "nearest_neighbours_Å": {"Zn–Sb": 2.84, "La–Zn": 3.2}, "neighbours": {"La1": "3 Zn (1 at 3.20 and 2 at 3.56 Å), 4 Sb at 3.28 Å and 6 La (4 at 4.01 and 2 at 4.08 Å)", "La2": "4 Zn at 3.23 Å, 3 Sb (1 at 3.40 and 2 at 3.41 Å) and 6 La (4 at 4.01 and 2 at 4.08 Å)", "Zn": "2 Sb at 2.84 Å (100° apart) and 7 La (1 at 3.20, 4 at 3.23 and 2 at 3.56 Å)", "Sb": "2 Zn at 2.84 Å (100° apart) and 7 La (4 at 3.28, 1 at 3.40 and 2 at 3.41 Å)"}, "lowest_mixture_of_other_formulas": [{"formula": "La4Sb3", "space_group": "I-43d", "share_of_atoms": 0.438, "formation_energy_eV_per_atom": -1.338, "structure_is_from": "the Materials Project"}, {"formula": "LaZn2", "space_group": "Imma", "share_of_atoms": 0.375, "formation_energy_eV_per_atom": -0.393, "structure_is_from": "the Materials Project"}, {"formula": "La2Sb", "space_group": "I4/mmm", "share_of_atoms": 0.188, "formation_energy_eV_per_atom": -1.091, "structure_is_from": "the Materials Project"}], "energy_above_that_mixture_meV_per_atom": 80}, "run_times": {"relaxation_and_ground_state": ["The learned potential PET-MAD, first guess at the structure, which DFT may not use (4 atoms): 13 s on 4 vCPUs (AMD EPYC).", "r²SCAN+rVV10 single point, 9 runs (4 atoms): from 9 s (72 k-points, spin-polarised) to 98 s (420 k-points, spin-polarised, light settings) on 4 vCPUs, summing to 5.5 min.", "r²SCAN+rVV10 single point, 9 runs (spin-polarised): from 10 s (8 atoms, 210 k-points, light settings) to 87 s (16 atoms, 192 k-points, light settings) on 16 vCPUs (AMD EPYC), summing to 4.3 min.", "r²SCAN+rVV10 relaxation, 3 runs (spin-polarised): from 22 s (4 atoms, 320 k-points, 6 steps) to 65 s (4 atoms, 1,760 k-points, 5 steps) on 16 vCPUs (AMD EPYC), summing to 2.3 min.", "r²SCAN+rVV10 single point with band energies (8 atoms, 880 k-points, bands at 186 k-points, spin-polarised): 38 s on 16 vCPUs (AMD EPYC).", "r²SCAN+rVV10 single point with density of states (8 atoms, 96 k-points, 768-point k-mesh for the density of states, spin-polarised): 30 s on 16 vCPUs (AMD EPYC).", "r²SCAN+rVV10+SOC single point with density of states (8 atoms, 96 k-points, 768-point k-mesh for the density of states): 56 s on 16 vCPUs (AMD EPYC).", "Together these used 2.7 vCPU-hours."]}}